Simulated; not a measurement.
{"formula": "ScZn2Al", "space_group": "Amm2", "property": "electric field gradients and quadrupole couplings", "method": {"name": "r²SCAN", "program": "dft", "known_error": "In our tests on 74 crystals, 83 quadrupole couplings of various elements lay typically 10% from the measured ones, and within 25% four times in five, though small ones can be far off."}, "notes": ["The gradients are for atoms at rest. Vzz is the tensor's principal value of largest size. A coupling is the size of eQVzz/h, for the isotope's tabulated quadrupole moment Q (Stone, IAEA, INDC(NDS)-0833, 2021). A site's number counts its element's sites in the structure's order."], "caution": "Some of these results are doubtful; see the notes after them.", "values": {"sites": {"Sc1": {"Vzz_1e21_V_per_m2": 1.31, "asymmetry": 0.08, "isotope": "45Sc", "quadrupole_coupling_size_MHz": 6.95, "highest_NQR_line_MHz": 1.49}, "Sc2": {"Vzz_1e21_V_per_m2": 0.51, "asymmetry": 0.04, "isotope": "45Sc", "quadrupole_coupling_size_MHz": 2.71, "highest_NQR_line_MHz": 0.581}, "Zn1": {"Vzz_1e21_V_per_m2": 4.09, "asymmetry": 0.25, "isotope": "67Zn", "quadrupole_coupling_size_MHz": 12.1, "highest_NQR_line_MHz": 3.57}, "Zn2": {"Vzz_1e21_V_per_m2": 2.63, "asymmetry": 0.55, "isotope": "67Zn", "quadrupole_coupling_size_MHz": 7.77, "highest_NQR_line_MHz": 2.21}, "Zn3": {"Vzz_1e21_V_per_m2": 4.21, "asymmetry": 0.21, "isotope": "67Zn", "quadrupole_coupling_size_MHz": 12.4, "highest_NQR_line_MHz": 3.7}, "Al": {"Vzz_1e21_V_per_m2": 1.75, "asymmetry": 0.19, "Vzz_axis": "at 72° to its shortest bond (to Zn)", "isotope": "27Al", "quadrupole_coupling_size_MHz": 6.2, "highest_NQR_line_MHz": 1.85}}}, "structure": {"cell": {"a": 4.425, "b": 5.864, "c": 10.119}, "sites": [["Sc", "2a", 0, 0, 0], ["Sc", "2b", 0.5, 0, 0.3382], ["Zn", "2a", 0, 0, 0.5065], ["Zn", "2b", 0.5, 0, 0.8301], ["Zn", "4d", 0, 0.2424, 0.7487], ["Al", "4e", 0.5, 0.2394, 0.5926]], "relaxed_in": "r²SCAN", "starting_structure": "a calculated one from the Open Quantum Materials Database"}, "ground_state": {"method": "r²SCAN", "program": "dft", "energy_above_hull_meV_per_atom": 48, "magnetic_order": "none"}, "notes_on_the_results": {"notes": ["By Löwdin's projections, Al's p orbital along the axis of Vzz holds 0.86 electrons, and the two across it 1.05 each on average. These counts move charge from anions to cations, so they compare only between sites with like neighbours, and to about 0.03 electron. In our tests an imbalance of under 0.2 electron followed the gradient poorly.", "At Sc1, Sc2, Zn1, Zn2 and Zn3, a coarser mesh of k-points may change the gradient by up to a quarter, or by 0.04 × 10²¹ V/m² where it is small."]}, "run_times": {"this_property": ["r²SCAN single point with electric field gradients, 2 runs (8 atoms): 25 s (1,536 k-points) and 39 s (3,024 k-points) on 16 vCPUs (Intel Xeon).", "r²SCAN single point (8 atoms, 756 k-points): 88 s on 4 vCPUs (Intel Xeon).", "Together these used 23 vCPU-minutes."]}}